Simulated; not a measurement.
{"material": "amorphous Ti₅₀Nb₃₂La₁₈ oxide", "nominal_atomic_percent": {"La": 5.86, "Nb": 10.42, "O": 67.43, "Ti": 16.29}, "how_its_cells_were_made": "The learned potential PET-MAD-S 1.6 cooled 6 melts of about 98 atoms (starting temperature 3200 to 3900 K) at 71 to 260 K/ps, with its pressure corrected to DFT's, to 45% of their starting temperature, and then to 300 K in a few ps. VASP, in r²SCAN+rVV10 without spin, then relaxed each glass's atoms and volume at 0 K. Springs kept the hot anions from pairing. So fast a quench leaves more disorder than a real glass has, and the composition may really crystallise or unmix.", "cell": "Number 4 of 6. One cell's values scatter about the glass's.", "atoms_in_the_cell": {"La": 6, "Nb": 10, "O": 66, "Ti": 16}, "structure": {"method": "A learned potential's quench, last relaxed in r²SCAN+rVV10 by our DFT code.", "cubic_cell_side_angstrom": 10.95, "positions_angstrom": {"La": [[8.38, 8.48, 7.22], [5.95, 8.37, 4.28], [5.61, 5.79, 1.22], [2.0, 8.63, 3.65], [10.7, 8.74, 0.0], [9.58, 2.63, 5.5]], "Nb": [[3.38, 6.15, 8.46], [2.01, 5.14, 0.57], [8.9, 10.0, 3.38], [6.38, 2.19, 1.11], [4.43, 9.52, 7.28], [7.16, 5.28, 5.08], [1.58, 0.52, 5.7], [3.6, 8.29, 0.81], [3.96, 0.26, 0.62], [8.3, 6.27, 9.78]], "O": [[3.94, 10.0, 2.01], [10.61, 9.46, 2.98], [4.91, 0.42, 8.14], [7.26, 1.35, 6.28], [1.25, 9.52, 5.71], [1.62, 7.33, 8.34], [10.85, 0.67, 6.71], [8.4, 8.98, 4.83], [10.83, 9.67, 8.44], [8.12, 2.4, 0.21], [4.43, 1.84, 1.77], [8.77, 0.71, 4.21], [5.89, 3.71, 2.34], [8.37, 8.32, 10.83], [2.72, 1.94, 6.34], [4.05, 7.52, 2.53], [10.27, 2.18, 10.05], [6.34, 9.71, 7.1], [7.76, 5.78, 0.5], [7.59, 3.42, 4.62], [0.23, 5.09, 7.31], [9.78, 4.73, 9.61], [3.56, 4.53, 4.43], [9.91, 7.21, 9.07], [3.53, 4.64, 1.71], [6.86, 6.96, 5.95], [0.61, 6.38, 10.88], [0.45, 1.53, 4.49], [1.79, 8.51, 1.25], [3.57, 9.75, 10.42], [9.4, 2.4, 7.85], [1.43, 3.38, 0.29], [2.7, 10.56, 7.44], [6.92, 2.19, 8.85], [5.6, 3.55, 10.75], [9.07, 5.45, 5.48], [2.31, 0.12, 3.94], [7.14, 1.52, 2.59], [10.94, 0.12, 10.59], [6.04, 10.78, 4.35], [4.93, 2.45, 4.62], [5.67, 8.31, 0.46], [3.39, 6.59, 10.88], [4.98, 5.46, 9.11], [2.06, 4.99, 9.38], [5.97, 0.32, 0.33], [8.51, 10.89, 8.49], [2.23, 2.91, 3.07], [4.01, 8.99, 5.58], [1.31, 1.45, 8.69], [3.26, 1.55, 10.09], [10.55, 7.65, 6.44], [2.05, 0.73, 1.15], [10.66, 1.74, 1.93], [8.76, 10.6, 1.18], [1.43, 6.51, 4.72], [4.17, 7.97, 8.22], [3.31, 5.28, 6.89], [1.12, 5.5, 2.23], [5.81, 4.43, 6.29], [7.36, 9.02, 2.45], [7.5, 4.58, 8.89], [4.35, 2.97, 7.92], [6.53, 6.03, 3.52], [0.38, 4.23, 4.74], [7.18, 7.2, 8.73]], "Ti": [[5.77, 3.77, 8.98], [9.59, 1.18, 0.65], [8.7, 3.13, 9.33], [4.23, 3.66, 6.04], [6.66, 1.41, 4.46], [10.85, 5.86, 5.77], [0.28, 5.79, 9.07], [3.27, 1.38, 8.19], [1.35, 1.41, 2.85], [10.38, 0.73, 8.5], [1.32, 1.68, 10.55], [1.76, 4.88, 3.82], [6.89, 0.61, 7.83], [4.22, 3.29, 3.0], [7.14, 9.35, 0.68], [0.83, 8.66, 7.32]]}}, "density": {"method": "The volume that VASP's r²SCAN+rVV10 gave after the learned potential's quench.", "known_error": "It was 4% from the measured density (root mean square) in 45 oxide glasses and dense films.", "g_per_cm3": 4.53}, "thermal_conductivity": {"method": "Calculated by the harmonic theory of Allen and Feldman, in r²SCAN+rVV10 without spin, by our plane-wave PAW DFT code. That relaxed the cell's atoms again at its volume, to 0.003 eV/Å, and found its force constants by perturbation theory, at 500 eV and Γ. They were interpolated to 4×4×4 wavevectors, with the long-ranged forces of the Born charges. A mode's diffusivity sums its couplings to the others by the heat flux, and we gave that sum's delta function a Gaussian's standard deviation of 1.2 meV, which is four spacings of the lower half of the modes. The modes have Bose–Einstein statistics, and the structure is frozen at every temperature. Anharmonicity, the long free paths of sound waves, any electrons' heat and a film's interfaces are left out.", "known_error": "It usually reads low, and it failed its check on films. For about 55 bulk oxide glasses at room temperature, it gave a median 0.8 of the measured value, and 0.65 to 1.1 for eight in ten. About a quarter of those were measured as diffusivities, which we multiplied by our own heat capacities. For 19 oxide and nitride films the median was 0.8 too, but that range was 0.5 to 1.6, and it predicted the changes between one laboratory's films no better than assuming none. In–Zn and In–Ga–Zn oxides read 0.45 to 0.75, and no oxide of Hf or Zr could be checked. Other temperatures are nearly unchecked, and the cold values can be much lower still, as Si₃N₄'s was at 100 K.", "at_300_k_w_per_m_k": 0.875, "along_x_y_and_z_at_300_k_w_per_m_k": [0.927, 0.831, 0.866], "by_temperature_w_per_m_k": {"100 K": 0.419, "150 K": 0.591, "200 K": 0.717, "250 K": 0.808, "300 K": 0.875, "400 K": 0.96, "500 K": 1.01, "600 K": 1.04}}, "dielectric_response": {"method": "Perturbation theory in r²SCAN+rVV10 by our DFT code, on a shifted 2×2×2 mesh, with the ions' part from the harmonic modes at Γ. One soft mode can dominate that part in a cell.", "known_error": "These weren't themselves checked against measurements. In 356 oxide cells both constants were a median 2% above those of a method in VASP, whose static constant erred by about 25% against measured oxides. That one was 1.6 to 1.8 times too high for five of nine films with much La or Zr, and only 0.4 to 0.6 of the four highest measured constants, those of Nb₂O₅, SrTa₂O₆, LaLuO₃ and a bismuth borate.", "electronic_dielectric_constant": 4.78, "static_dielectric_constant": 25.6, "mean_born_charges_e": {"La": 4.56, "Nb": 5.93, "O": -2.55, "Ti": 5.1}}, "notes_on_the_results": {"remarks": ["1 of the 6 melts showed Bragg peaks at first, and ended amorphous only when cooled again, faster."]}, "run_times": ["r²SCAN+rVV10 relaxation, perturbation theory with a field and Allen–Feldman sums in our DFT code (98 atoms): 554 s on 16 vCPUs (AMD EPYC)."]}